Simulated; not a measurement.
{"film": "amorphous InGaZnO₄ (cooled at 3 K/ps)", "defect": "an added O₂ molecule", "series": "O₂ molecules in amorphous InGaZnO₄ (cooled at 3 K/ps), from site to site", "method": "Plane-wave PAW DFT in our DFT code, at the one k-point (¼, ¼, ¼) and at the film's own fixed lattice. r²SCAN found the structures, with the middle of a smooth cutoff at 330 eV in the searches and then at 540 eV. HSE06, DD-PBE0 and HISS are single points at those structures, at 510 eV. DD-PBE0 has 1/ε∞ = 0.275 of exact exchange, by the film's calculated ε∞, and HISS is a double range-separated hybrid. An even number of electrons was relaxed without spin, and then tested for a lower magnetic state in r²SCAN, but not in the hybrids. \"HSE06, relaxed\" is no single point, but has each structure converged again in HSE06. At each charge DFT relaxed starting structures about the site. Where a first round of those gave a form of the wanted sort, with an even number of electrons, a learned potential proposed more. The lowest form of that sort was taken, which needn't be the lowest in the cell. Where hops were searched, it then settled, step by step, into any lower minimum that it reaches with its charge kept, either over less than 0.2 eV or, if that minimum is no hop away, by a way no higher than its lowest hop. The film wasn't annealed about it. The two added O stay bonded: as a molecule at 0, a superoxide at −1 and a peroxide at −2. Unlike other even forms, the molecule was relaxed with spin, as a triplet, and has to keep at least 1.4 of its spin of 2 on its own atoms. Two separate added O may lie lower, and so may the charge −4, as two oxide ions. The first starts lay within about 3.5 Å of the chosen O, and were followed wherever they relaxed to. No dispersion correction was added, which would lower a molecule's energy in the film. Its turning and rattling are treated as harmonic vibrations, which is crude in a wide void. A formation energy has the Fermi level at the same method's conduction edge, counts O from ½O₂ at rest, and has Kumagai and Oba's correction for a charge's images. A level (q/q′) is the Fermi level at which those charges' lowest forms tie. Unless they say otherwise, levels are counted from the same method's conduction edge in the perfect cell, with its atoms at rest, so a positive one is in the band. The valence edge is that cell's highest filled level, and a level under it means that the holes would rather be in the band. Two charges' forms may lie at different places, and what is calculated from both then includes the energy of that move. The edges are from a 2×2×2 mesh through Γ. Electrons that spread over more than a quarter of the atoms are the band's, and give no value. Atoms' charges and spins, lengths and harmonic wavenumbers are r²SCAN's, the last with all but the defect's own atoms held. A free energy adds the ideal gases, those atoms' modes and an O₂'s spin states, less the chosen O's three modes for each O of the film that those atoms include or replace, and no other change in the film's vibrations or edges. To see whether the glass itself had relaxed, each of r²SCAN's forms was undone and relaxed, which can miss a gain. A form one hop away wasn't, and may include one. It's the end of a hop that was recorded, and others may end lower. In, Ga and Zn count as bonded to O, F or N within 2.65, 2.35 and 2.5 Å, and to Cl within 0.35 more. Two anions are bonded within 2.1 Å, or 2.3 with Cl. A metal's count of O leaves out an added O₂. Its bond to O is broken or made if it passes that length by 0.15 Å on both sides. Coordinates are in Å from the middle of the defect's anions, or from the O that has most of a lone hole, as are a form's distances to the chosen site and to other forms. The film's change leaves out any atom that is added or taken out, with its bonds.", "film's_making": "The film is modelled by 8 cubic, periodic and stoichiometric cells of 168 atoms, with no surface and no hydrogen of their own. A learned potential cooled each from a melt, at 3 K/ps from 1,900 to 700 K, at no pressure. r²SCAN relaxed the cells to zero pressure, though a cube keeps a shear stress of about 1 GPa, and aged them: it put a vacancy (neutral, and +2) or a proton at each O, or a hydride beside each metal atom, relaxed, undid that and relaxed again, and kept any form that was over 0.04 eV lower with no O–O or metal–metal bond. A wider search can still find lower ones. A sputtered or ALD film isn't made so, and its structure may differ.", "known_errors": "At 30 sites of ten such defects in three compositions, r²SCAN's search was repeated with up to twice the starts and other random shakes. Of their 55 forms, 51 kept their energy within 0.05 eV. The other four differed by 0.3 to 0.5 eV (20 to 35% of r²SCAN's mean gap), two each way, so a search can miss a lower form. In cells four times as large, relaxed again in r²SCAN at the lower cutoff and with no new search, 55 formation energies moved by 0.13 eV, and 39 levels by 0.12 (root mean squares; both about 9% of that gap). Those of charged added O, of two holes and of two trapped electrons moved by up to 0.5. At the same structures, 16 r²SCAN levels differed in VASP by 0.04 eV, and 47 formation energies by 0.08 (root mean squares; 3 and 6% of that gap). From each method's conduction edge, 27 two-electron levels of added O, and of N, F or Cl in an O's place, lay on average 0.60 eV higher in r²SCAN than in the RPA with G₀W₀'s edge, and 0.42 higher in HSE06 (20 and 14% of G₀W₀'s gap). DD-PBE0's and HISS's differed from the RPA's by 2 and 4% of it (root mean squares).", "lab_check": "No energy or level of this defect in an amorphous film was compared with a measurement, so those and their trends with composition are unchecked. We found no sound measured energy of a peroxide of In, Ga or Zn. In crystals, the enthalpies of making Li₂O₂, SrO₂ and BaO₂ from their metals' oxides and O₂ were compared with measured ones, at 298 K and with r²SCAN's harmonic modes. HSE06's were too high by 0.29 eV for each added O (a root mean square; 49% of their size), which misses our bar of 0.2 eV, DD-PBE0's by 49%, HISS's by 41% and r²SCAN's by 27%. HSE06's changes between metals were off by 17% of the measured changes, within our bar of 50%. HSE06's gap of amorphous InGaZnO₄ is 21% under measured ones, and DD-PBE0's and HISS's are 8 to 9% over.", "cell": {"atoms": "In24 Ga24 Zn24 O96", "side_Å": 12.8, "film's_density_g/cm³": 5.88}, "site": "cell 8, site 78, an O that was chosen beside its cell's widest void", "cell's_gap_eV": {"r²SCAN": 1.43, "HSE06": 2.55, "DD-PBE0": 3.5, "HISS": 3.5, "HSE06, relaxed": 2.6}, "calculated_static_permittivity_in_the_correction": 12.8, "charges": [{"charge": "0", "starting_structures": "28, of which 5 shared their charge with a band, or had another spin on the molecule", "it_is": "a triplet O₂ molecule", "bonds": ["O–O at 1.218 Å"], "its_anions": [{"atom": "O", "its_metals_(and_how_many_O_each_has)": "Zn at 2.25 Å (5 O)", "Bader_charge_e": -0.11, "spin": 0.83}, {"atom": "O", "its_metals_(and_how_many_O_each_has)": "In at 2.52 Å (5 O)", "Bader_charge_e": -0.07, "spin": 0.88}], "from_the_chosen_site_Å": 2.61, "film's_change": {"furthest_move": "O by 0.43 Å"}, "its_own_atoms'_wavenumbers_cm⁻¹": [1451, 271, 226, 211, 201, 145], "formation_energy_eV": {"r²SCAN": 0.85, "HSE06": 1.37, "DD-PBE0": 1.34, "HISS": 1.26, "HSE06, relaxed": 1.34}, "to_add_for_a_free_energy_eV": {"against": "0.2 bar of O₂", "100 °C": 0.68, "250 °C": 0.93}}, {"charge": "−1", "starting_structures": "14, of which 1 shared their charge with a band, or had another spin on the molecule", "it_is": "a superoxide ion", "bonds": ["O–O at 1.320 Å"], "its_anions": [{"atom": "O", "its_metals_(and_how_many_O_each_has)": "Zn at 2.10 Å (5 O)", "Bader_charge_e": -0.41, "spin": 0.43}, {"atom": "O", "its_metals_(and_how_many_O_each_has)": "In at 2.26 Å (5 O)", "Bader_charge_e": -0.38, "spin": 0.47}], "from_the_chosen_site_Å": 2.53, "film's_change": {"furthest_move": "O by 0.46 Å"}, "its_own_atoms'_wavenumbers_cm⁻¹": [1177, 460, 325, 272, 229, 195], "highest_filled_Kohn–Sham_level,_where_it's_over_the_valence_edge_and_lies_at_the_defect,_from_the_conduction_edge_eV": {"r²SCAN": -0.81, "HSE06": -2.01, "DD-PBE0": -2.98, "HISS": -3.07, "HSE06, relaxed": -1.87}, "formation_energy_eV": {"r²SCAN": 0.15, "HSE06": 0.39, "DD-PBE0": -0.05, "HISS": -0.2, "HSE06, relaxed": 0.35}, "of_which_the_images'_correction_in_r²SCAN_eV": 0.09, "to_add_for_a_free_energy_eV": {"against": "0.2 bar of O₂", "100 °C": 0.73}}, {"charge": "−2", "starting_structures": "40", "it_is": "a peroxide ion", "bonds": ["O–O at 1.484 Å"], "its_anions": [{"atom": "O", "its_metals_(and_how_many_O_each_has)": "Zn at 1.92 Å (4 O), In at 2.10 Å (5 O)", "Bader_charge_e": -0.7}, {"atom": "O", "its_metals_(and_how_many_O_each_has)": "Zn at 1.95 Å (4 O), In at 2.26 Å (5 O), In at 2.48 Å (5 O)", "Bader_charge_e": -0.73}], "from_the_chosen_site_Å": 5.41, "film's_change": {"furthest_move": "O by 1.98 Å", "move_over_0.5_Å": "3 O", "bonds_broken": "3 In–O and 4 Zn–O", "bonds_made": "3 In–O, 2 Ga–O and 1 Zn–O"}, "atoms_within_3.5_Å_xyz": "O 0.46 -0.50 0.31; O -0.46 0.50 -0.31; In 2.00 0.55 -0.67; Zn -0.46 -1.80 1.39; Zn -2.28 -0.14 -0.52; In -0.54 2.33 1.00; O 1.49 2.37 0.26; O -0.80 -2.30 -1.57; O -2.35 -1.01 1.42; O -0.66 1.13 2.62; O 0.98 1.66 -2.37; O -2.56 1.87 0.26; O 2.42 -1.00 -2.07; O 1.72 -2.52 1.41; O -2.34 -0.01 -2.56", "its_own_atoms'_wavenumbers_cm⁻¹": [888, 594, 474, 294, 257, 187], "highest_filled_Kohn–Sham_level,_where_it's_over_the_valence_edge_and_lies_at_the_defect,_from_the_conduction_edge_eV": {"r²SCAN": -0.57, "HSE06": -1.74, "DD-PBE0": -2.7, "HISS": -2.78, "HSE06, relaxed": -1.68}, "formation_energy_eV": {"r²SCAN": -0.1, "HSE06": -0.06, "DD-PBE0": -0.91, "HISS": -1.12, "HSE06, relaxed": -0.14}, "of_which_the_images'_correction_in_r²SCAN_eV": 0.39, "to_add_for_a_free_energy_eV": {"against": "0.2 bar of O₂", "100 °C": 0.76}}], "between_the_charges'_forms_in_r²SCAN_Å": {"0 and −1": 0.1, "0 and −2": 5.9, "−1 and −2": 5.9}, "levels_from_the_conduction_edge_eV": {"(0/−2)": {"r²SCAN": -0.47, "HSE06": -0.72, "DD-PBE0": -1.12, "HISS": -1.19, "HSE06, relaxed": -0.74}, "(0/−1)": {"r²SCAN": -0.7, "HSE06": -0.98, "DD-PBE0": -1.39, "HISS": -1.46, "HSE06, relaxed": -0.99}, "(−1/−2)": {"r²SCAN": -0.24, "HSE06": -0.45, "DD-PBE0": -0.86, "HISS": -0.92, "HSE06, relaxed": -0.49}}, "correlation_energy_U,_the_second_electron's_level_less_the_first's_eV": {"r²SCAN": 0.45, "HSE06": 0.53, "DD-PBE0": 0.53, "HISS": 0.55, "HSE06, relaxed": 0.5}, "stablest_of_these_charges_at_the_conduction_edge,_before_any_hop": {"r²SCAN": "−2", "HSE06": "−2", "DD-PBE0": "−2", "HISS": "−2", "HSE06, relaxed": "−2"}, "those_methods_agree_on_it": true, "note_on_the_runs": "A run of rough relaxations has up to four, with the time of all and the steps of the longest.", "run_times": ["rough r²SCAN relaxations of a search, in our DFT code, 8 runs (168 to 170 atoms): 69 to 1,390 s each on 8 vCPUs (AMD EPYC, Intel Xeon).", "rough r²SCAN relaxations of a search, in our DFT code, 28 runs (168 to 170 atoms): 89 to 2,993 s each on 4 vCPUs (AMD EPYC, Intel Xeon).", "relaxations with a learned potential, and not DFT, 2 runs (170 atoms): 5 to 6 s each on one shared H100.", "r²SCAN relaxation and single point, in our DFT code (170 atoms): 619 s on 16 vCPUs (Intel Xeon).", "single points in HSE06, DD-PBE0, HISS, with the search for lower states, in our DFT code, 3 runs (170 atoms): 54 to 234 s each on one H100.", "HSE06 relaxation and single point, in our DFT code, 3 runs (170 atoms): 27 to 89 s each on one H100.", "r²SCAN force constants by finite differences, in our DFT code, 4 runs (168 to 170 atoms): 176 to 2,889 s each on 8 vCPUs (AMD EPYC, Intel Xeon).", "r²SCAN relaxation and single point, in our DFT code, 4 runs (168 to 170 atoms): 193 to 394 s each on 8 vCPUs (AMD EPYC, Intel Xeon).", "the molecule O₂ in each method, in our DFT code (2 atoms): 256 s on 8 vCPUs (AMD EPYC).", "single points in HSE06, DD-PBE0, HISS, with the search for lower states, in our DFT code (168 atoms): 41 s on one H200.", "HSE06 relaxation and single point, in our DFT code (168 atoms): 24 s on one H200.", "single points in r²SCAN, HSE06, DD-PBE0, HISS, with the search for lower states, in our DFT code (168 atoms): 112 s on one H200.", "single points in HSE06, with the search for lower states, in our DFT code (168 atoms): 37 s on one H200."]}